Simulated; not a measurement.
{"formula": "MoO2Br2", "space_group": "Cc", "property": "electronic permittivity and Born charges", "method": {"name": "HSE06 perturbation theory, with the ions held, on the structure from r²SCAN+rVV10", "program": "dft", "known_error": "In our tests of HSE06 on 19 crystals without moments, the electronic permittivity was typically 2% from the measured one, and at worst 35% too low."}, "notes": ["The indices and the reflectance, at normal incidence, hold well below the gap and above the vibrations, and the polarisability is by Clausius and Mossotti's relation. A single permittivity is a mean over directions, and the single index and the reflectance follow from the mean electronic permittivity. The principal indices are listed lowest first, and the birefringence is their spread.", "Tensors have x along a and y in the plane of a and b, and a Born tensor is that of the atom at its site's listed position, with a row for each direction of the field. An element's sites are numbered in the structure's order.", "The structure's stability wasn't tested in HSE06.", "The remaining notes are on the crystal's structure and ground state.", "The gap in r²SCAN+rVV10 is typically 20 to 30% too narrow, by our tests."], "caution": "Some of these results are doubtful; see the notes after them.", "values": {"electronic_permittivity": 4.84, "refractive_index": 2.2, "principal_refractive_indices": [2.067, 2.175, 2.351], "birefringence": 0.284, "reflectance_below_the_gap": 0.141, "electronic_polarisability_Å3_per_formula_unit": 15.0, "electronic_permittivity_tensor": [[5.48, 0, 0.18], [0, 4.27, 0], [0.18, 0, 4.77]], "born_charges_e": [{"site": "Mo", "mean": 5.83, "tensor": [[4.88, -0.17, -0.47], [-0.07, 5.96, 0.25], [-0.48, 0.7, 6.64]]}, {"site": "O1", "mean": -2.26, "tensor": [[-0.93, 0.19, 1.13], [0.07, -0.73, -0.26], [1.13, -0.74, -5.12]]}, {"site": "O2", "mean": -2.04, "tensor": [[-0.64, -0.14, 0.03], [-0.05, -4.73, 0.17], [0.03, 0.57, -0.74]]}, {"site": "Br1", "mean": -0.77, "tensor": [[-1.57, -0.21, -0.52], [-0.16, -0.25, -0.07], [-0.46, -0.08, -0.48]]}, {"site": "Br2", "mean": -0.77, "tensor": [[-1.74, -0.22, -0.17], [-0.16, -0.25, -0.01], [-0.22, -0.02, -0.31]]}]}, "structure": {"cell": {"a": 15.43, "b": 3.91, "c": 7.65, "beta": 104.21}, "sites": [["Mo", "4a", 0, 0.0686, 0], ["O", "4a", 0, 0.0111, 0.7742], ["O", "4a", 0, 0.4927, 0.5197], ["Br", "4a", 0.1611, 0.0198, 0.6227], ["Br", "4a", 0.3389, 0.4805, 0.9632]], "relaxed_in": "r²SCAN+rVV10", "starting_structure": "a calculated one from the Materials Project"}, "ground_state": {"method": "r²SCAN+rVV10", "program": "dft", "energy_above_hull_meV_per_atom": 0, "magnetic_order": "none"}, "notes_on_the_results": {"notes": ["Those differ slightly, which adds to the error of any difference between the runs, and can by itself fail a check.", "The field's first k-mesh was too coarse, so HSE06's response is from a finer one.", "Light that passes straight through the layers has indices of 2.067 and 2.175, which differ by 0.108."]}, "run_times": {"this_property": ["HSE06 single point (10 atoms, 25 k-points): 10 s on 16 vCPUs (AMD EPYC).", "HSE06 DFPT permittivity and Born charges with their ground state (10 atoms, 25 k-points): 6.9 min on 16 vCPUs (AMD EPYC).", "r²SCAN DFPT permittivity and Born charges with their ground state (10 atoms, 25 k-points): 30 s on 16 vCPUs (AMD EPYC).", "r²SCAN DFPT permittivity and Born charges with their ground state (10 atoms, 80 k-points, further k-points of its own for the field's response): 23 s on 16 vCPUs (AMD EPYC).", "HSE06 DFPT permittivity and Born charges with their ground state (10 atoms, 96 k-points, further k-points of its own for the field's response): 2.6 min on 32 vCPUs (Intel Xeon).", "Together these used 3.5 vCPU-hours."]}}